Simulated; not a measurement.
{"subject": "A step of wet etching: the Si–O bond of SiF₂–O in the ring SiF₂O(SiH₂O), attacked in water by water, with 3 further water molecules", "context": "The cluster is a free molecule that stands for one site of strained SiO₂, with no lattice to hold it. The etchant is met in rinses and every aqueous bath. Clusters and etchants are crossed systematically, so this needn't be a workable etch, and one step's rate isn't a film's etch rate.", "cluster_smiles": "F[Si:1]1(F)O[SiH2][O:2]1", "etchant_smiles": "[OH2:3]", "numbered_atoms": "1 is the centre, 2 leaves it, and 3 or an atom like it attacks. Protons on N, O, S and halogens are free to move, so the names are of the starting forms.", "total_charge": 0, "method": {"search": "A learned potential (OrbMol-v2), with a correction for the solvent that we fitted to DFT, searched at random for the complexes, intermediates and saddles, with protons passing directly or by way of the other molecules. It kept only paths on which the named etchant breaks the named bond, though a water may bind the centre too, and which leave the cluster's other bonds whole. So an attack by another of the molecules, on another bond or on a capping group may be faster. Most of that search ran on a quicker network that we taught to copy the potential, which then refined the lowest. All structures are closed shells, so no path by way of radicals, or of the solid's own electrons and holes, was searched.", "structures_and_vibrations": "B3LYP-D4 in PySCF, in a C-PCM continuum of water with SMD's radii (but at least 2 Å for metals), then converged the lowest candidates, followed each saddle downhill to both its ends by relaxations in short steps, and gave the vibrations, by differences of its forces. Its basis is def2-SVP on H to F, and def2-TZVP on heavier atoms without the main groups' f functions, with diffuse functions on N, chalcogens and halogens. Every structure, vibration and energy here is from DFT or beyond. ", "energies": "Final energies are single points by PySCF, in the def2-TZVPD basis with density fitting, in SMD's continuum of water at 25 °C, with SMD18's radii for Br and I and at least 2 Å for each metal. Elements past Kr have def2's scalar-relativistic core potentials, and there is no other relativity, no spin–orbit coupling and no counterpoise correction. The second continuum is C-PCM, with 1.2 times the van der Waals radii (1.32 Å for H, and at least 2.4 Å for metals) and no surface tensions. The values in a vacuum are on the same structures. There most ions with two or more negative charges don't bind their last electrons, which only the basis holds in. CCSD(T) is a composite estimate of its basis limit in a vacuum, with ωB97M-V's solvation energy added: Hartree–Fock in quadruple zeta, MP2's correlation extrapolated from triple and quadruple zeta (both by PySCF), and Psi4's DLPNO-CCSD(T) less its local MP2 in triple zeta, with its normal cut-offs, but for a tight one on pairs and looser ones on triples. The bases are jun-cc-pV(n+d)Z for H, B to F and Al to Cl, cc-pwCVnZ for the d block, and aug-cc-pwCVnZ less its highest diffuse shell for the heavier p block, with core potentials from Cu on. The d block's outer cores and the heavier p block's d shells are correlated, and other cores are frozen. On 14 small reactions of ours, the local approximation was 0.014 eV (0.6% of their mean size) from canonical CCSD(T) on average, and at most 0.04 eV (3%), and bound every complex a little too weakly.", "charges_and_bond_orders": "Charges, Wiberg's bond orders (both in intrinsic atomic orbitals) and frontier levels are ωB97M-V's in SMD. Atoms are numbered by their lines in that point's own structure, and angles are in degrees.", "free_energies": "A free energy adds to each method's energy the zero-point and thermal terms of a rigid rotor and harmonic oscillator, with Grimme's free-rotor entropy for soft modes, at 1 mol/L. Each state is the lowest arrangement that was found for it, with no symmetry number or entropy of conformers, so values are for one bond. Changes of conformer and of hydrogen bonds, the moves of protons away from an intermediate's centre or within the reactants' and products' complexes, and a metal's uptake of water are all taken to be fast.", "barriers_and_rates": "The barrier is the largest rise in free energy along the path, from the separate reactants, their complex, or any intermediate that is reached before that rise's top. B3LYP-D4, with estimated thermal terms, judges which minima off the path are so reached. But where such a minimum seemed deep enough to raise the barrier, and its way in lay within about 30 kJ/mol of that top, ωB97M-V at 25 °C settles it for all methods. Every method's barrier is along the path that is lowest by ωB97M-V, which needn't be its own lowest. Rates are Eyring's, with no tunnelling or recrossing. The continuum is that of pure water at 25 °C at every temperature, which is a rough stand-in for a hot or concentrated bath, and its own entropy is counted in the energy. Bringing molecules together costs a gas's entropy here, so a barrier from the separate reactants probably grows too fast with temperature, by roughly 15 kJ/mol in 100 K, and these rates give no reliable activation energy."}, "known_errors": "These calculations missed their check against measurements, in every method. On 31 measured rates of molecules in water, ωB97M-V's barriers are 13 kJ/mol (17%) off on average, which is over a hundredfold in rate. It orders 49 of 53 clearly different pairs of molecules' rates rightly, but its differences are about as far off as the measured ones are large. Against 19 etch rates of Si, Ge and their compounds, each taken as one site's barrier, it's 27 kJ/mol (30%) off, and orders only 16 of 21 clear pairs rightly, so it doesn't predict selectivities. Its 22 activation energies are 30 kJ/mol (51%) too low on average. No molecule tested an oxidation, fluoride's attack on Si, or any bond of Si or Ge but Si–O, and nothing tested HfO₂, ZrO₂, a low-k film or any III–V compound but AlN. For Si–O bonds, ωB97M-V's barriers are 13 kJ/mol (19%) too high on average for four methylsiloxanes with H₃O⁺ and OH⁻, but 30 (30%) too low against six etch rates of silica. In our own tests, three new searches in place of the one, with an earlier and less thorough way of following them up, moved 102 barriers by 4 kJ/mol (6%) on average, 13 of them by over 10, and by at most 26. Converging and vibrating the structures again in a triple-zeta basis on every atom moved 21 smaller cases' barriers by 1.2 kJ/mol (1.4%) on average, and by at most 4. The forces leave out the grid's response. Adding it, on a finer grid, moved 34 structures' free energies by 0.3 kJ/mol on average (0.4% of a typical barrier), and by at most 3.", "separate_reactants": {"about": "The zero of every level is the cluster alone at 1 mol/L, and the etchant together with its waters at 13.8 mol/L, which is pure water's 55.3 shared among such clusters, each in the continuum.", "cluster": {"centre": "Si2", "centre's_charge": 2.08, "centre's_neighbours": [{"atoms": "Si2–O6", "group": "O(Si), which leaves", "length_ang": 1.643, "bond_order": 0.72, "charge": -1.04, "hydrogen_bonds_accepted": 0}, {"atoms": "Si2–F1", "group": "F", "length_ang": 1.581, "bond_order": 0.68, "charge": -0.55, "hydrogen_bonds_accepted": 0, "angle_from_the_leaving_atom": 115}, {"atoms": "Si2–F3", "group": "F", "length_ang": 1.581, "bond_order": 0.68, "charge": -0.55, "hydrogen_bonds_accepted": 0, "angle_from_the_leaving_atom": 115}, {"atoms": "Si2–O4", "group": "O(Si)", "length_ang": 1.643, "bond_order": 0.72, "charge": -1.04, "hydrogen_bonds_accepted": 0, "angle_from_the_leaving_atom": 91}], "highest_filled_eV": -11.884, "lowest_empty_eV": 0.687}, "etchant_with_its_waters": {"molecules": "4 H₂O", "highest_filled_eV": -11.552}}, "mechanism": "associative: the centre takes a new group, and the bond breaks afterwards", "lowest_path_found": [{"point": "the reactants' complex", "molecules": "Si₂H₂O₂F₂ + 4 H₂O", "free_energy_at_25_C_kJ_per_mol": {"ωB97M-V": 25.7, "PBE0-D3(BJ)": 23.9, "r²SCAN-D4": 23.0, "LC-ωPBE-D3(BJ)": 25.9, "CCSD(T)": 27.4, "ωB97M-V in C-PCM": 30.0}, "energy_without_thermal_terms_by_ωB97M-V_kJ_per_mol": -16.4, "centre": "Si2", "centre's_charge": 2.07, "centre's_neighbours": [{"atoms": "Si2–O6", "group": "O(Si), which leaves", "length_ang": 1.646, "bond_order": 0.71, "charge": -1.02, "hydrogen_bonds_accepted": 1}, {"atoms": "Si2–F1", "group": "F", "length_ang": 1.579, "bond_order": 0.68, "charge": -0.55, "hydrogen_bonds_accepted": 0, "angle_from_the_leaving_atom": 115}, {"atoms": "Si2–F3", "group": "F", "length_ang": 1.579, "bond_order": 0.68, "charge": -0.55, "hydrogen_bonds_accepted": 0, "angle_from_the_leaving_atom": 115}, {"atoms": "Si2–O4", "group": "O(Si)", "length_ang": 1.643, "bond_order": 0.73, "charge": -1.04, "hydrogen_bonds_accepted": 0, "angle_from_the_leaving_atom": 91}]}, {"point": "held point 1", "what": "No lower saddle was found for this part, in which Si2–O8 forms. In its place this is the structure relaxed with Si2–O8 held apart, from which DFT falls to the bonded side when it's let go.", "force_left_on_that_bond_eV_per_ang": 0.03, "free_energy_at_25_C_kJ_per_mol": {"ωB97M-V": 23.9, "PBE0-D3(BJ)": 23.8, "r²SCAN-D4": 21.7, "LC-ωPBE-D3(BJ)": 25.7, "CCSD(T)": 25.3, "ωB97M-V in C-PCM": 25.9}, "energy_without_thermal_terms_by_ωB97M-V_kJ_per_mol": -17.0, "note": "By ωB97M-V, with the thermal terms, it lies under a neighbouring minimum, and so is no barrier from that side.", "centre": "Si2", "centre's_charge": 2.06, "centre's_neighbours": [{"atoms": "Si2–O6", "group": "O(Si), which leaves", "length_ang": 1.647, "bond_order": 0.71, "charge": -1.02, "hydrogen_bonds_accepted": 1}, {"atoms": "Si2–F1", "group": "F", "length_ang": 1.579, "bond_order": 0.68, "charge": -0.55, "hydrogen_bonds_accepted": 0, "angle_from_the_leaving_atom": 116}, {"atoms": "Si2–F3", "group": "F", "length_ang": 1.578, "bond_order": 0.68, "charge": -0.55, "hydrogen_bonds_accepted": 0, "angle_from_the_leaving_atom": 116}, {"atoms": "Si2–O4", "group": "O(Si)", "length_ang": 1.646, "bond_order": 0.72, "charge": -1.04, "hydrogen_bonds_accepted": 0, "angle_from_the_leaving_atom": 91}, {"atoms": "Si2–O8", "group": "OH₂", "length_ang": 3.369, "bond_order": 0, "charge": -0.78, "hydrogen_bonds_accepted": 1, "angle_from_the_leaving_atom": 77}]}, {"point": "intermediate 1", "what": "an adduct", "molecules": "Si₂H₄O₃F₂ + 3 H₂O", "free_energy_at_25_C_kJ_per_mol": {"ωB97M-V": -31.7, "PBE0-D3(BJ)": -35.7, "r²SCAN-D4": -42.4, "LC-ωPBE-D3(BJ)": -37.5, "CCSD(T)": -24.3, "ωB97M-V in C-PCM": -25.0}, "energy_without_thermal_terms_by_ωB97M-V_kJ_per_mol": -76.7, "centre": "Si2", "centre's_charge": 1.98, "centre's_neighbours": [{"atoms": "Si2–O6", "group": "O(Si), which leaves", "length_ang": 1.795, "bond_order": 0.52, "charge": -1.04, "hydrogen_bonds_accepted": 1}, {"atoms": "Si2–F1", "group": "F", "length_ang": 1.667, "bond_order": 0.55, "charge": -0.63, "hydrogen_bonds_accepted": 0, "angle_from_the_leaving_atom": 174}, {"atoms": "Si2–F3", "group": "F", "length_ang": 1.629, "bond_order": 0.6, "charge": -0.59, "hydrogen_bonds_accepted": 0, "angle_from_the_leaving_atom": 93}, {"atoms": "Si2–O4", "group": "O(Si)", "length_ang": 1.7, "bond_order": 0.67, "charge": -1.05, "hydrogen_bonds_accepted": 0, "angle_from_the_leaving_atom": 83}, {"atoms": "Si2–O8", "group": "OH₂", "length_ang": 1.711, "bond_order": 0.58, "charge": -0.74, "hydrogen_bonds_accepted": 0, "angle_from_the_leaving_atom": 91}]}, {"point": "saddle 1", "what": "Between the two ends of its descents, H15 moves from O8 to O10.", "unstable_mode_per_cm": "435i", "that_mode_mostly_changes": ["O10–H15", "O8–H15"], "free_energy_at_25_C_kJ_per_mol": {"ωB97M-V": -36.0, "PBE0-D3(BJ)": -41.5, "r²SCAN-D4": -49.2, "LC-ωPBE-D3(BJ)": -42.9, "CCSD(T)": -27.3, "ωB97M-V in C-PCM": -28.4}, "energy_without_thermal_terms_by_ωB97M-V_kJ_per_mol": -74.3, "note": "By ωB97M-V, with the thermal terms, it lies under a neighbouring minimum, and so is no barrier from that side.", "centre": "Si2", "centre's_charge": 1.97, "centre's_neighbours": [{"atoms": "Si2–O6", "group": "O(Si), which leaves", "length_ang": 1.806, "bond_order": 0.51, "charge": -1.04, "hydrogen_bonds_accepted": 1}, {"atoms": "Si2–F1", "group": "F", "length_ang": 1.672, "bond_order": 0.54, "charge": -0.63, "hydrogen_bonds_accepted": 0, "angle_from_the_leaving_atom": 175}, {"atoms": "Si2–F3", "group": "F", "length_ang": 1.632, "bond_order": 0.6, "charge": -0.59, "hydrogen_bonds_accepted": 0, "angle_from_the_leaving_atom": 92}, {"atoms": "Si2–O4", "group": "O(Si)", "length_ang": 1.703, "bond_order": 0.66, "charge": -1.05, "hydrogen_bonds_accepted": 0, "angle_from_the_leaving_atom": 83}, {"atoms": "Si2–O8", "group": "OH₂", "length_ang": 1.696, "bond_order": 0.61, "charge": -0.77, "hydrogen_bonds_accepted": 0, "angle_from_the_leaving_atom": 91}], "other_changing_bonds": [{"atoms": "O8–H15", "length_ang": 1.168, "bond_order": 0.45}, {"atoms": "O10–H15", "length_ang": 1.247, "bond_order": 0.38}], "other_imaginary_modes_counted_as_real_per_cm": ["11i"]}, {"point": "intermediate 2", "what": "an adduct", "molecules": "Si₂H₃O₃F₂⁻ + H₃O⁺ + 2 H₂O", "free_energy_at_25_C_kJ_per_mol": {"ωB97M-V": -38.7, "PBE0-D3(BJ)": -42.8, "r²SCAN-D4": -49.2, "LC-ωPBE-D3(BJ)": -42.3, "CCSD(T)": -30.5, "ωB97M-V in C-PCM": -29.4}, "energy_without_thermal_terms_by_ωB97M-V_kJ_per_mol": -92.0, "centre": "Si2", "centre's_charge": 1.96, "centre's_neighbours": [{"atoms": "Si2–O6", "group": "O(Si), which leaves", "length_ang": 1.7, "bond_order": 0.66, "charge": -1.05, "hydrogen_bonds_accepted": 0}, {"atoms": "Si2–F1", "group": "F", "length_ang": 1.675, "bond_order": 0.54, "charge": -0.63, "hydrogen_bonds_accepted": 0, "angle_from_the_leaving_atom": 92}, {"atoms": "Si2–F3", "group": "F", "length_ang": 1.645, "bond_order": 0.57, "charge": -0.58, "hydrogen_bonds_accepted": 1, "angle_from_the_leaving_atom": 120}, {"atoms": "Si2–O4", "group": "O(Si)", "length_ang": 1.849, "bond_order": 0.46, "charge": -1.0, "hydrogen_bonds_accepted": 1, "angle_from_the_leaving_atom": 81}, {"atoms": "Si2–O8", "group": "OH", "length_ang": 1.666, "bond_order": 0.7, "charge": -0.88, "hydrogen_bonds_accepted": 1, "angle_from_the_leaving_atom": 125}]}, {"point": "saddle 2", "what": "Between the two ends of its descents, Si2–O6 breaks and H13 moves from O7 to O6.", "unstable_mode_per_cm": "308i", "that_mode_mostly_changes": ["O6–H13", "O7–H13"], "free_energy_at_25_C_kJ_per_mol": {"ωB97M-V": -45.2, "PBE0-D3(BJ)": -47.9, "r²SCAN-D4": -55.2, "LC-ωPBE-D3(BJ)": -48.1, "CCSD(T)": -37.0, "ωB97M-V in C-PCM": -36.2}, "energy_without_thermal_terms_by_ωB97M-V_kJ_per_mol": -87.5, "note": "By ωB97M-V, with the thermal terms, it lies under a neighbouring minimum, and so is no barrier from that side.", "centre": "Si2", "centre's_charge": 1.97, "centre's_neighbours": [{"atoms": "Si2–O6", "group": "O(Si), which leaves", "length_ang": 1.976, "bond_order": 0.36, "charge": -0.96, "hydrogen_bonds_accepted": 1}, {"atoms": "Si2–F1", "group": "F", "length_ang": 1.639, "bond_order": 0.58, "charge": -0.58, "hydrogen_bonds_accepted": 1, "angle_from_the_leaving_atom": 87}, {"atoms": "Si2–F3", "group": "F", "length_ang": 1.656, "bond_order": 0.55, "charge": -0.63, "hydrogen_bonds_accepted": 0, "angle_from_the_leaving_atom": 172}, {"atoms": "Si2–O4", "group": "O(Si)", "length_ang": 1.686, "bond_order": 0.67, "charge": -1.05, "hydrogen_bonds_accepted": 0, "angle_from_the_leaving_atom": 79}, {"atoms": "Si2–O10", "group": "OH", "length_ang": 1.635, "bond_order": 0.77, "charge": -0.92, "hydrogen_bonds_accepted": 0, "angle_from_the_leaving_atom": 92}], "other_changing_bonds": [{"atoms": "O6–H13", "length_ang": 1.246, "bond_order": 0.37}, {"atoms": "O7–H13", "length_ang": 1.16, "bond_order": 0.46}]}, {"point": "the products' complex", "molecules": "Si₂H₄O₃F₂ + 3 H₂O", "free_energy_at_25_C_kJ_per_mol": {"ωB97M-V": -110.5, "PBE0-D3(BJ)": -114.2, "r²SCAN-D4": -119.3, "LC-ωPBE-D3(BJ)": -112.2, "CCSD(T)": -110.2, "ωB97M-V in C-PCM": -109.5}, "energy_without_thermal_terms_by_ωB97M-V_kJ_per_mol": -158.6, "centre": "Si2", "centre's_charge": 2.07, "centre's_neighbours": [{"atoms": "Si2–O6", "group": "OH(Si), which leaves", "length_ang": 3.838, "bond_order": 0, "charge": -0.91, "hydrogen_bonds_accepted": 1}, {"atoms": "Si2–F1", "group": "F", "length_ang": 1.604, "bond_order": 0.63, "charge": -0.58, "hydrogen_bonds_accepted": 0}, {"atoms": "Si2–F3", "group": "F", "length_ang": 1.598, "bond_order": 0.64, "charge": -0.58, "hydrogen_bonds_accepted": 0}, {"atoms": "Si2–O4", "group": "O(Si)", "length_ang": 1.597, "bond_order": 0.76, "charge": -1.02, "hydrogen_bonds_accepted": 0}, {"atoms": "Si2–O7", "group": "OH", "length_ang": 1.596, "bond_order": 0.84, "charge": -0.94, "hydrogen_bonds_accepted": 0}]}], "barrier": {"at_25_C_kJ_per_mol": {"ωB97M-V": 25.7, "PBE0-D3(BJ)": 23.9, "r²SCAN-D4": 23.0, "LC-ωPBE-D3(BJ)": 25.9, "CCSD(T)": 27.4, "ωB97M-V in C-PCM": 30.0}, "range_over_the_methods_kJ_per_mol": 7.0, "that_range_as_percent_of_ωB97M-V's_barrier": 27, "by_ωB97M-V_it_runs": "from the separate reactants to the reactants' complex", "its_parts_by_ωB97M-V_kJ_per_mol": {"energy_in_a_vacuum": -12.0, "the_continuum": -4.4, "zero_point_energy": 4.6, "thermal_enthalpy": 4.2, "minus_T_times_entropy": 33.3}, "the_same_rise_by_the_structures'_B3LYP-D4_kJ_per_mol": 21.7}, "rates": [{"celsius": 25, "barrier_by_ωB97M-V_kJ_per_mol": 25.7, "log10_of_the_rate_per_second_in_pure_water": {"ωB97M-V": 8.3, "PBE0-D3(BJ)": 8.6, "r²SCAN-D4": 8.8, "LC-ωPBE-D3(BJ)": 8.3, "CCSD(T)": 8.0, "ωB97M-V in C-PCM": 7.5}}, {"celsius": 80, "barrier_by_ωB97M-V_kJ_per_mol": 32.9, "log10_of_the_rate_per_second_in_pure_water": {"ωB97M-V": 8.0, "PBE0-D3(BJ)": 8.2, "r²SCAN-D4": 8.4, "LC-ωPBE-D3(BJ)": 8.0, "CCSD(T)": 7.7, "ωB97M-V in C-PCM": 7.4}}, {"celsius": 160, "barrier_by_ωB97M-V_kJ_per_mol": 43.4, "log10_of_the_rate_per_second_in_pure_water": {"ωB97M-V": 7.7, "PBE0-D3(BJ)": 7.9, "r²SCAN-D4": 8.1, "LC-ωPBE-D3(BJ)": 7.6, "CCSD(T)": 7.5, "ωB97M-V in C-PCM": 7.2}}], "another_path": {"mechanism": "associative: the centre takes a new group, and the bond breaks afterwards", "points": ["the reactants' complex", {"point": "held point 2", "what": "No lower saddle was found for this part, in which Si2–O7 forms and H19 moves from O7 to O10. In its place this is the structure relaxed with Si2–O7 held apart, from which DFT falls to the bonded side when it's let go.", "force_left_on_that_bond_eV_per_ang": 0.07, "free_energy_at_25_C_kJ_per_mol": {"ωB97M-V": 27.2, "PBE0-D3(BJ)": 32.0, "r²SCAN-D4": 27.7, "LC-ωPBE-D3(BJ)": 30.0, "CCSD(T)": 29.0, "ωB97M-V in C-PCM": 31.7}, "energy_without_thermal_terms_by_ωB97M-V_kJ_per_mol": -10.6, "centre": "Si2", "centre's_charge": 2.05, "centre's_neighbours": [{"atoms": "Si2–O6", "group": "O(Si), which leaves", "length_ang": 1.647, "bond_order": 0.71, "charge": -1.02, "hydrogen_bonds_accepted": 1}, {"atoms": "Si2–F1", "group": "F", "length_ang": 1.583, "bond_order": 0.67, "charge": -0.55, "hydrogen_bonds_accepted": 0, "angle_from_the_leaving_atom": 113}, {"atoms": "Si2–F3", "group": "F", "length_ang": 1.577, "bond_order": 0.68, "charge": -0.55, "hydrogen_bonds_accepted": 0, "angle_from_the_leaving_atom": 120}, {"atoms": "Si2–O4", "group": "O(Si)", "length_ang": 1.647, "bond_order": 0.72, "charge": -1.04, "hydrogen_bonds_accepted": 0, "angle_from_the_leaving_atom": 91}, {"atoms": "Si2–O7", "group": "OH₂", "length_ang": 3.368, "bond_order": 0.03, "charge": -0.83, "hydrogen_bonds_accepted": 0, "angle_from_the_leaving_atom": 78}]}, "intermediate 2", "saddle 2", "the products' complex"], "barrier_at_25_C_kJ_per_mol": {"ωB97M-V": 27.2, "PBE0-D3(BJ)": 32.0, "r²SCAN-D4": 27.7, "LC-ωPBE-D3(BJ)": 30.0, "CCSD(T)": 29.0, "ωB97M-V in C-PCM": 31.7}}, "net_reaction": {"about": "That bond's reaction with the neutral reagent, between separate molecules in the continuum with no explicit water, each at 1 mol/L but for water, which is pure. Against eight measured equilibria, ωB97M-V's net reactions are 28 kJ/mol (109%) too favourable for the four in which HF replaces a borate's OH, and 6 (47%) off on average for the rest.", "smiles": "F[Si]1(F)O[SiH2]O1 + O >> O[SiH2]O[Si](O)(F)F", "free_energy_at_25_C_kJ_per_mol": {"ωB97M-V": -106.8, "PBE0-D3(BJ)": -106.0, "r²SCAN-D4": -110.7, "LC-ωPBE-D3(BJ)": -106.5, "CCSD(T)": -107.8, "ωB97M-V in C-PCM": -109.1}, "energy_without_thermal_terms_by_ωB97M-V_kJ_per_mol": -131.2}, "other_saddles_or_held_points": {"about": "These are the structures' own B3LYP-D4 energies, with no thermal terms, above the reactants' complex. None is on the paths above.", "list": [{"between": ["the products' complex", "intermediate 1"], "is_a_saddle": true, "energy_kJ_per_mol": -53.6, "changing_bonds_ang": ["Si–O 1.85", "O–H 1.68", "O–H 1.14", "O–H 1.29"]}]}, "starts_in_the_search": 8095, "doubts": ["Some of these results are doubtful; see the notes after them."], "series": ["SiF₂ in a ring of O and SiH₂, in which what changes is the ring's size", "SiF₂–O in the ring SiF₂O(SiH₂O) with each etchant"], "structures_ang": {"the separate cluster": ["F 1.826 1.607 -0.235", "Si 0.409 0.951 -0.480", "F -0.317 1.888 -1.526", "O -0.450 0.629 0.884", "Si -0.450 -1.043 0.526", "O 0.440 -0.643 -0.879", "H 0.331 -1.830 1.488", "H -1.790 -1.560 0.222"], "the reactants' complex": ["F 0.519 -0.820 2.130", "Si 0.386 0.692 1.694", "F 1.715 1.037 0.916", "O 0.005 1.730 2.910", "Si -1.453 2.168 2.136", "O -1.005 1.071 0.899", "O -1.368 -0.007 -1.718", "O 1.296 0.409 -2.360", "O -0.683 -2.444 -0.620", "O 1.976 -1.847 -0.941", "H -1.460 3.563 1.679", "H -2.644 1.731 2.873", "H -0.456 0.194 -2.037", "H -1.434 0.486 -0.879", "H 1.637 -0.384 -1.877", "H 1.545 0.270 -3.286", "H -1.009 -2.454 0.293", "H -1.022 -1.597 -1.005", "H 2.404 -1.680 -0.088", "H 1.050 -2.120 -0.720"], "held point 1": ["F -2.877 0.732 -0.450", "Si -1.991 -0.242 0.421", "F -1.268 -1.214 -0.590", "O -2.821 -1.011 1.617", "Si -1.842 -0.296 2.816", "O -1.015 0.480 1.534", "O 2.312 -1.357 -0.458", "O 0.107 1.575 -1.488", "O 1.165 -0.564 -2.834", "O 1.672 1.063 0.722", "H -1.000 -1.268 3.524", "H -2.575 0.647 3.668", "H 3.256 -1.528 -0.598", "H 1.948 -1.157 -1.356", "H 0.206 2.465 -1.858", "H 0.724 1.538 -0.716", "H 0.723 0.231 -2.445", "H 0.441 -1.142 -3.118", "H 0.866 0.862 1.233", "H 1.969 0.186 0.377"], "intermediate 1": ["F -2.120 1.224 1.270", "Si -1.425 0.112 0.240", "F -2.220 0.714 -1.049", "O -2.047 -1.203 1.120", "Si -1.316 -2.388 0.189", "O -0.653 -1.185 -0.731", "O 0.520 2.974 1.848", "O 0.100 0.841 0.509", "O 1.366 -1.194 -2.492", "O 2.306 0.231 -0.436", "H -2.283 -3.246 -0.524", "H -0.338 -3.196 0.945", "H 0.022 3.734 1.504", "H 0.246 2.896 2.777", "H 1.041 0.530 0.102", "H 0.208 1.700 1.062", "H 0.531 -1.215 -1.955", "H 1.157 -0.667 -3.278", "H 2.110 -0.299 -1.259", "H 2.795 -0.364 0.155"], "saddle 1": ["F -2.139 1.134 1.363", "Si -1.431 0.064 0.290", "F -2.280 0.674 -0.963", "O -2.002 -1.286 1.156", "Si -1.295 -2.437 0.169", "O -0.682 -1.209 -0.749", "O 0.416 2.885 2.047", "O 0.079 0.796 0.532", "O 1.352 -1.108 -2.463", "O 2.230 0.287 -0.438", "H -2.279 -3.293 -0.524", "H -0.279 -3.253 0.866", "H 1.017 3.524 1.631", "H -0.399 3.384 2.218", "H 1.114 0.515 0.070", "H 0.158 1.619 1.117", "H 0.505 -1.181 -1.946", "H 1.139 -0.577 -3.246", "H 2.036 -0.242 -1.277", "H 2.741 -0.297 0.148"], "intermediate 2": ["F -1.546 -2.847 0.026", "Si -0.765 -1.441 -0.442", "F 0.592 -1.867 0.385", "O 0.109 0.028 -1.147", "Si -0.106 -0.493 -2.699", "O -0.897 -1.832 -2.091", "O -1.073 1.910 1.629", "O -1.803 -0.441 0.393", "O 2.504 -0.133 1.628", "O 1.159 1.696 0.366", "H -0.977 0.372 -3.521", "H 1.142 -0.829 -3.413", "H -1.442 1.101 1.196", "H -1.639 2.643 1.340", "H -2.473 -0.908 0.915", "H 1.739 1.085 0.936", "H 1.941 -0.874 1.336", "H 2.437 -0.129 2.597", "H 0.332 1.914 0.928", "H 0.766 1.045 -0.361"], "saddle 2": ["F -0.971 2.003 0.143", "Si 0.644 1.748 0.029", "F 0.931 3.250 -0.607", "O 1.595 2.011 1.396", "Si 1.363 0.585 2.232", "O 0.359 0.071 1.034", "O -0.978 -1.705 0.129", "O 0.848 -1.814 -1.817", "O -2.870 -0.034 -0.651", "O 1.130 0.941 -1.308", "H 0.708 0.792 3.539", "H 2.604 -0.201 2.372", "H -0.335 -0.889 0.645", "H -1.774 -1.186 -0.201", "H -0.424 -1.913 -0.672", "H 1.600 -2.406 -1.651", "H -3.696 -0.059 -0.144", "H -2.419 0.782 -0.366", "H 1.061 -0.036 -1.348", "H 0.624 -1.942 -2.753"], "the products' complex": ["F -1.119 -2.780 -0.270", "Si -0.074 -2.167 0.781", "F 0.426 -3.425 1.628", "O 1.172 -1.582 -0.029", "Si 1.983 -0.616 -1.091", "O 1.172 0.790 -1.325", "O -0.795 -1.178 1.806", "O -1.666 1.152 1.003", "O 0.785 2.395 0.746", "O -1.616 0.704 -1.648", "H 2.043 -1.299 -2.395", "H 3.318 -0.381 -0.504", "H -1.158 -0.280 1.528", "H 1.099 1.429 -0.552", "H -2.501 1.489 1.361", "H -1.801 1.019 0.025", "H -0.105 2.049 0.995", "H 1.359 2.188 1.500", "H -1.887 -0.199 -1.876", "H -0.634 0.692 -1.681"], "held point 2": ["F -2.062 0.631 2.293", "Si -1.617 0.545 0.776", "F -1.988 -0.918 0.321", "O -2.263 1.727 -0.172", "Si -0.722 2.382 -0.482", "O -0.100 1.128 0.505", "O 0.322 -1.867 2.103", "O -0.565 -0.551 -2.151", "O 2.622 0.375 0.474", "O 1.292 -1.900 -0.518", "H -0.305 2.300 -1.884", "H -0.543 3.701 0.140", "H 1.897 -1.172 -0.257", "H -0.422 -2.479 2.201", "H -0.189 -0.263 -2.997", "H -1.314 -1.116 -2.400", "H 1.714 0.696 0.647", "H 3.001 0.209 1.350", "H 0.602 -1.963 1.162", "H 0.639 -1.466 -1.112"]}, "notes_on_the_results": {"doubts": ["The highest point of the climb is the reactants' complex, and no saddle, so the barrier is only a rough one."]}, "run_times": ["search by a learned potential (OrbMol-v2) plus a model of solvation, 3 runs (11 to 20 atoms): 98 to 999 s each on 16 vCPUs (AMD EPYC).", "convergence of saddles, with the descents to their ends, by B3LYP-D4 in C-PCM water, in PySCF, 5 runs (20 atoms): 251 to 431 s each on 8 vCPUs (Intel Xeon).", "relaxation of the lowest candidates by B3LYP-D4 in C-PCM water, in PySCF, 4 runs (20 atoms): 201 to 318 s each on 8 vCPUs (Intel Xeon).", "vibrations by B3LYP-D4 in C-PCM water, in PySCF, 8 runs (20 atoms): 300 to 493 s each on 16 vCPUs (AMD EPYC, Intel Xeon).", "def2-TZVPD single points in PySCF, in four functionals in SMD water, and in ωB97M-V also in C-PCM and a vacuum, 13 runs (3 to 20 atoms): 18 to 586 s each on 4 vCPUs (AMD EPYC, Intel Xeon).", "search by a learned potential (OrbMol-v2) plus a model of solvation, 2 runs (3 to 8 atoms): 10 to 17 s each on 4 vCPUs (AMD EPYC).", "relaxation of the lowest candidates by B3LYP-D4 in C-PCM water, in PySCF, 4 runs (3 to 12 atoms): 17 to 668 s each on 4 vCPUs (AMD EPYC).", "vibrations by B3LYP-D4 in C-PCM water, in PySCF, 4 runs (3 to 12 atoms): 7 to 260 s each on 4 vCPUs (AMD EPYC, Intel Xeon)."]}